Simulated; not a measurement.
{"formula": "SbP4O12", "space_group": "P2_1", "property": "refractive index and optical absorption", "method": {"name": "r²SCAN by independent particles, moved to HSE06's gap, without excitons, local fields, phonons or spin–orbit coupling", "program": "dft", "known_error": "We have no test on magnets, and in our tests on 54 other crystals with direct gaps over 1.2 eV, it missed the refractive index measured below the gap by 3% on average."}, "notes": ["The onsets share the error of HSE06's gap. We have no test on such magnets, and in our tests on 44 magnetic insulators of 3d metals HSE06 missed the measured gap by 0.7 eV on average.", "Coordinates of k are in the reciprocal axes of the conventional cell.", "The remaining notes are on the crystal's structure and ground state.", "r²SCAN can choose the wrong magnetic order, or give one to a crystal that really has none."], "caution": "Some of these results are doubtful; see the notes after them.", "structure": {"cell": {"a": 7.053, "b": 8.651, "c": 7.318, "beta": 89.62}, "sites": [["Sb", "2a", 0.2513, -0.0162, 0.2517], ["P", "2a", 0.0218, 0.1771, 0.6165], ["P", "2a", 0.0769, 0.4531, 0.0904], ["P", "2a", 0.4149, 0.253, 0.5658], ["P", "2a", 0.4405, 0.6432, 0.0886], ["O", "2a", 0.0011, 0.959, 0.1025], ["O", "2a", 0.0225, 0.0968, 0.811], ["O", "2a", 0.0458, 0.0606, 0.4677], ["O", "2a", 0.0684, 0.3103, 0.1958], ["O", "2a", 0.1506, 0.7778, 0.3932], ["O", "2a", 0.2041, 0.2821, 0.6364], ["O", "2a", 0.2953, 0.5075, 0.0659], ["O", "2a", 0.3492, 0.7992, 0.0659], ["O", "2a", 0.4145, 0.1928, 0.3764], ["O", "2a", 0.3886, 0.1103, 0.0266], ["O", "2a", 0.4948, 0.1252, 0.7023], ["O", "2a", 0.511, 0.4054, 0.5978]], "relaxed_in": "r²SCAN", "starting_structure": "a calculated one from the Materials Project"}, "values": {"refractive_index_at_long_wavelengths": 2.06, "electronic_permittivity": 4.26, "refractive_index_at_589_nm": 1.42, "refractive_index_at_589_nm_by_polarisation": {"along b": 1.33, "at 44° from c": 1.45, "at 43° from a": 1.47}, "birefringence_at_long_wavelengths": 0.19, "birefringence_at_589_nm": 0.145, "abbe_number": null, "onset_of_direct_absorption_at_1_per_μm_eV": 1.33, "onset_above_band_gap_eV": 0.07, "onset_of_direct_absorption_at_10_per_μm_eV": 1.33, "direct_absorption_at_589_nm_per_μm": 0, "efficiency_of_an_ideal_solar_cell_0.5_μm_thick_by_direct_absorption_percent": 18.3}, "ground_state": {"method": "r²SCAN", "program": "dft", "energy_above_hull_meV_per_atom": 56, "magnetic_order": "antiferromagnetic"}, "notes_on_the_results": {"notes": ["Every transition is moved up by 0.78 eV, which makes the least direct gap 1.33 eV, as in HSE06. The band gap in HSE06 is 1.26 eV, and without phonons nothing is absorbed between the two.", "The transition across r²SCAN's least direct gap, at the zone-boundary point k = (0, 0.5, 0), is weak: its Kane energy 2|p|²/m is 0.34 eV, as a mean over polarisations. No transition at that point up to 3.0 eV higher has a mean Kane energy of 1 eV. But absorption is strong just above that gap, so the transition across the least direct gap doesn't describe the edge.", "Up to 8 eV, the mean ε₂, smoothed by 0.1 eV, has 5 peaks, of which the lowest in energy and the most prominent are 8.9 at 1.4 eV, 0.50 at 3.0 eV, 1.3 at 3.9 eV and 1.9 at 6.1 eV.", "The mean index rises by 0.5738 from 656 to 486 nm, for an Abbe number of 0.7, which doesn't count, since the crystal absorbs at or near those wavelengths.", "Sunlight (AM1.5G) offers 36.9 mA/cm² above the band gap of 1.26 eV, of which a film 500 nm thick on a mirror, with no reflection at its front, absorbs 20.9 by direct transitions. With only the radiative loss of a perfect absorber with that gap, a film's efficiency would be 18.3%. That is as uncertain as the absorption near the edge.", "The shift exceeds the gap that it corrects, so the strength of the absorption near the edge is uncertain. Where that absorption is strong, the index is uncertain too, even at long wavelengths. In a magnet one shift for all transitions is crude, and those within an ion's own shell, which colour many such crystals, are missing. If p, d or f levels of Sb form a band edge, spin–orbit coupling mixes them, which can brighten a weak or forbidden transition, though not one that parity forbids.", "The remaining notes are on the crystal's structure and ground state.", "Another structure of this formula, one from the Materials Project in space group C2/c, lies 14 meV per atom below the crystal.", "In r²SCAN, a gap as narrow as this crystal's is often half the real one, or less.", "By the formula's charges, its Sb has a partly filled s shell, so in the real crystal those ions may split into two valences, and have no moments. In our tests the lowest forms of BaBiO₃, SrBiO₃ and BiO₂ had two Bi sites and no moments."]}, "run_times": {"this_property": ["HSE06 single point with band energies (34 atoms, 16 k-points, bands at 6 k-points, spin-polarised): 1.7 min on 16 vCPUs (AMD EPYC).", "r²SCAN single point with independent-particle optics (34 atoms, 90 k-points, 205 bands, k·p interpolation between the k-points, spin-polarised): 5.0 min on 16 vCPUs (Intel Xeon).", "r²SCAN single point with independent-particle optics (34 atoms, 90 k-points, 1 k-point for the optics, 43 empty bands, spin-polarised): 2.3 min on 16 vCPUs (Intel Xeon).", "Together these used 2.4 vCPU-hours."]}}